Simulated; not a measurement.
{"material": "Im-3m Mo(111) on P-3m1 Ni₂In₃(0001)", "family": "joints between two conductors", "design": {"substrate": "Ni2In3", "film": "Mo", "fit": 1}, "method": "One abrupt interface between two stoichiometric slabs in vacuum, at 0 K, with the film strained to the substrate. Indices are on the axes of each space group's standard setting. Each crystal was relaxed beforehand in r²SCAN+rVV10 in VASP. The learned potential PET-MAD ranked its faces and endings, and with D3 chose the arrangement, and but for magnetic metals and some other magnets set the film's thinning and inner displacements and each slab's far face, which DFT holds as they are. r²SCAN+rVV10 in our DFT code (PAW, 480 eV, dipole correction) relaxed up to 6 Å on each side of the interface, and the same atoms of each slab alone, for up to three pairs of endings. The values are those of the pair with the highest work of separation less the cost of its two cuts, which is the potential's less what the bare slabs gain in DFT.", "check_against_measurements": {"summary": "The works were compared with published values for 30 pairs. The 6 pairs of solid elements, whose values rest on estimated surface energies, were 0.27 J/m² off (root mean square), but the 24 of a metal on a carbide, nitride or boride, mostly measured as liquid drops and then raised by 28% (the median by which the solid metals' calculated surface energies exceed their liquids' measured surface tensions), were 1.3 J/m² too high on average, and their differences hardly beat predicting none (1.15 against 1.26 J/m²). The work functions of 41 faces, nearly all of elements, were 0.31 eV off, and 0.11 eV too low on average. Works between other compounds, and the distance, are unchecked. About a fifth of the library was added after this comparison: most of its magnets, ordered alloys and semimetals, every crystal of over 24 atoms, and those with Pr, Nd or a noble gas.", "properties": {"work of separation": {"bar": "missed, with an error in a change of 1.18 J/m², against a bar of 0.45 and 1.44 for predicting no change", "least_change_taken_as_resolved": "1.45 J/m²"}, "contact potential": {"bar": "missed, with an error in a change of 0.41 eV, against a bar of 0.30 and 0.82 for predicting no change", "least_change_taken_as_resolved": "0.45 eV"}}}, "warnings": ["Nothing tests how far the two crystals would react in time, or whether this interface could be grown. Other faces, endings or oxygen contents can give very different values."], "substrate": {"formula": "Ni2In3", "space_group": "P-3m1", "lattice_lengths_A": [4.377, 4.377, 5.264], "face": "(0001)", "cells_in_the_ending": 1, "outer_planes_before_relaxing": "In, Ni at 1.1 Å, In at 1.9 Å, Ni at 2.6 Å", "on_the_relaxed_bare_face": "each element's outermost atom lies at a depth of 0.0 Å for In and 1.1 Å for Ni", "bare_work_function_eV": 4.35}, "film": {"formula": "Mo", "space_group": "Im-3m", "lattice_lengths_A": [3.149, 3.149, 3.149], "face": "(111)", "cells_in_the_ending": 1, "outer_planes_before_relaxing": "Mo, Mo at 0.9 Å, Mo at 1.8 Å, Mo at 2.7 Å", "note": "The lattice lengths are the unstrained crystal's, and the bare levels the strained film's.", "bare_work_function_eV": 4.0}, "fit": "1 cell of Mo(111) on 1 of Ni₂In₃(0001), with [1-10] along [11-20], in 16.6 Å² and 28 atoms; the film is strained by −1.7% and −1.7% in the plane and +1.5% along its normal", "values": {"work_of_separation_J_per_m2": 4.15, "shortest_distance_across_A": 2.73, "contact_potential_eV": -0.35}, "standard_errors": {}, "definitions": {"work_of_separation_J_per_m2": "The energy to part the interface into two relaxed slabs, with the film still strained.", "shortest_distance_across_A": "The shortest distance between an atom of the substrate and one of the film.", "contact_potential_eV": "The film's work function less the substrate's, on the bare faces that join."}, "search": ["the learned potential PET-MAD, with D3's dispersion, relaxed 32 placings, and has a work of separation of 4.31 J/m² for this one", "Ni₂In₃ ends, before relaxing and in one cell of its face, in In, Ni at 1.1 Å, In at 1.9 Å, Ni at 2.6 Å"], "other_endings": [], "bonding": "shortest distance across 2.73 Å (Mo–Ni, the film's atom first); contacts within 1.17 times their covalent radii and 0.7 Å of both atoms' shortest: Mo–Ni 24.1 per nm² at 2.73–3.21 Å, Mo–In 48.2 per nm² at 2.78–3.18 Å", "structure": {"cell_A": [[4.377, 0.0, 0.0], [-2.189, 3.791, 0.0], [0.0, 0.0, 40.32]], "symbols": "In Ni In Ni In In Ni In Ni In In Ni In Ni In Mo Mo Mo Mo Mo Mo Mo Mo Mo Mo Mo Mo Mo", "substrate_atoms": 15, "positions_from_the_learned_potential_A": [[0.01, 2.53, 7.16], [2.19, 1.26, 8.25], [-2.19, 3.79, 8.96], [0.0, 2.53, 9.82], [2.19, 1.26, 10.86], [-0.0, 2.53, 12.41], [2.19, 1.26, 13.53], [0.0, 0.0, 14.27], [-0.0, 2.53, 15.02], [2.19, 1.26, 16.13], [0.0, 2.53, 17.71], [2.19, 1.26, 18.7], [0.0, 0.0, 19.46], [0.01, 2.53, 20.5], [2.2, 1.26, 21.31], [-2.17, 3.78, 33.16], [2.2, 1.26, 32.43], [0.01, 2.52, 31.66], [-2.18, 3.79, 30.66], [2.2, 1.26, 29.75], [0.01, 2.52, 28.85], [-2.18, 3.79, 27.88], [2.2, 1.26, 26.94], [0.01, 2.52, 26.06], [-2.18, 3.79, 25.09], [2.2, 1.26, 24.25], [0.01, 2.53, 23.24], [-2.18, 3.79, 22.49]], "relaxed_positions_A": [[0.01, 2.53, 7.16], [2.19, 1.26, 8.25], [-2.19, 3.79, 8.96], [0.0, 2.53, 9.82], [2.19, 1.26, 10.86], [0.0, 2.53, 12.41], [2.19, 1.26, 13.53], [0.0, 0.0, 14.27], [0.0, 2.53, 15.02], [2.19, 1.26, 16.13], [-0.01, 2.53, 17.71], [2.18, 1.27, 18.74], [0.0, 0.0, 19.48], [0.0, 2.53, 20.51], [2.19, 1.27, 21.33], [-2.22, 3.81, 33.16], [2.16, 1.28, 32.44], [-0.03, 2.54, 31.67], [-2.22, 3.81, 30.67], [2.16, 1.28, 29.76], [-0.03, 2.55, 28.86], [-2.22, 3.81, 27.89], [2.17, 1.28, 26.98], [-0.02, 2.54, 26.06], [-2.21, 3.81, 25.1], [2.18, 1.27, 24.25], [-0.01, 2.54, 23.24], [-2.19, 3.79, 22.49]], "largest_force_eV_per_A": 0.049}, "run_times": ["structure search with the learned potential PET-MAD and D3 (28 atoms): 70 s on 16 vCPUs (AMD EPYC).", "r²SCAN+rVV10 relaxation of a slab in our DFT code, 3 runs (13 to 28 atoms): 29 to 54 s each on 16 vCPUs (AMD EPYC).", "r²SCAN+rVV10 single point of a slab in our DFT code, 3 runs (13 to 28 atoms): 15 to 57 s each on 16 vCPUs (AMD EPYC, Intel Xeon)."]}